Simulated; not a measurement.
{"material": "amorphous Ga₀.₇In₀.₃O₁.₀₉N₀.₂₇ on GaN", "family": "amorphous insulators on GaN and silicon carbide", "design": {"channel": "GaN", "host": "Ga", "guest": "In", "share": 0.3, "nitrogen": 0.2}, "what": "one periodic stack of amorphous Ga₀.₇In₀.₃O₁.₀₉N₀.₂₇ and GaN(0001), with two interfaces", "formula": "Ga160In17H18N137O69", "method": "Quenched from the melt with the learned potential PET-MAD, and partly relaxed in r²SCAN with the channel's inner planes held. The barriers use this stack's line-up, HSE06 edges for the channel, and dielectric-dependent PBE0 edges for the vibrating glass. The channel is two mirrored halves, whose backs are capped with hydrogen and face each other across a gap.", "check_against_measurements": {"summary": "Barriers for holes were compared with 18 photoemission values from three groups, mostly of simple oxides on GaN. A change of insulator within one group's values was 0.63 eV off, against 1.03 eV for predicting no change, but among the metal oxides alone it was hardly better than predicting no change. Barriers for electrons failed the same check (1.6 eV off, no better than no change), and oxynitrides, the interface's own dipole and the other properties are unchecked.", "properties": {"barrier for holes": {"bar": "missed, with an error in a change of 0.63 eV, where 0.5 was allowed and predicting no change gives 1.03", "least_change_taken_as_resolved": "0.65 eV"}}, "failed": {"barrier for electrons": "an error in a change of 1.63 eV, against a bar of 0.50 and 1.60 for predicting no change"}}, "known_limit": "Against 12 measured cases on GaN and SiC, ten of this method's conduction edges were within about 0.8 eV, as often high as low. MgO's was about 3 eV too low, and that of an oxide of Al and Ti 1.5 eV too high. So a change in the barrier for electrons between insulators was no better than predicting none.", "caveats": ["By our own rule, a cell is partly crystallised if its cations' strongest Bragg peak is over half a perfect crystal's. Glassy ones have 0.15 to 0.4 of it, and some lie between.", "The hybrid's gaps of these glasses can miss those of real films by about 2 eV either way. Silica's is 9.9 eV against a measured 8.9 (Afanas'ev and Stesmans, 2000), and MgO's barriers on GaN are 2.3 eV for holes and 0.1 for electrons, against a measured 1.2 and 2.8 (Supardan and colleagues, 2019)."], "against_photoemission": "This very pair wasn't compared. In the check's Ga₂O₃ on GaN, the insulator's conduction edge over the channel's valence edge is 0.38 eV below one group's measured value, and the barrier for holes is within 0.1 eV of one group's measured value. Nitrogen moves the valence edge, and this design may miss by another amount.", "quench_ps": 14.4, "partly_crystallised": false, "strongest_bragg_peak_of_the_cations": 0.344, "barriers_ev": {"electrons": -0.763, "holes": 0.275}, "r2scan_gap_at_one_k_point_ev": 0.437, "largest_force_left_ev_angstrom": 0.054, "structure_from_learned_potential": {"lattice_angstrom": [[9.567, 5.524, 0.0], [-9.567, 5.524, 0.0], [0.0, 0.0, 48.367]], "sites_fractional": [["Ga", 0.0001, 0.4952, 0.5807], ["Ga", 0.1665, 0.8315, 0.58], ["Ga", 0.0011, 0.997, 0.58], ["Ga", 0.1675, 0.3304, 0.5832], ["Ga", 0.337, 0.6645, 0.5767], ["Ga", 0.3342, 0.1626, 0.58], ["Ga", 0.501, 0.4961, 0.5785], ["Ga", 0.6695, 0.8324, 0.5784], ["Ga", 0.5015, 0.0003, 0.5771], ["Ga", 0.6695, 0.3345, 0.5817], ["Ga", 0.836, 0.6661, 0.5786], ["Ga", 0.8353, 0.1639, 0.5812], ["N", 0.1666, 0.6636, 0.5674], ["N", 0.3326, 0.9973, 0.5661], ["N", 0.168, 0.1657, 0.568], ["N", 0.3315, 0.4926, 0.5662], ["N", 0.5034, 0.834, 0.5651], ["N", 0.5018, 0.3288, 0.5667], ["N", 0.6672, 0.6641, 0.5665], ["N", 0.8367, 0.0001, 0.5665], ["N", 0.6713, 0.1692, 0.5674], ["N", 0.8347, 0.4974, 0.5667], ["N", 0.0018, 0.833, 0.566], ["N", 0.0026, 0.3297, 0.5678], ["Ga", 0.1658, 0.6662, 0.5266], ["Ga", 0.3327, 0.9997, 0.5261], ["Ga", 0.1669, 0.1672, 0.5271], ["Ga", 0.3323, 0.4976, 0.5262], ["Ga", 0.5008, 0.8336, 0.5254], ["Ga", 0.5006, 0.3323, 0.5265], ["Ga", 0.6667, 0.6663, 0.5261], ["Ga", 0.8342, 0.0007, 0.5264], ["Ga", 0.6684, 0.1681, 0.5267], ["Ga", 0.8333, 0.499, 0.5266], ["Ga", 0.0004, 0.8338, 0.5261], ["Ga", 0.0008, 0.3327, 0.5272], ["N", 0.0, 0.5, 0.5132], ["N", 0.1667, 0.8333, 0.5132], ["N", 0.0, 0.0, 0.5132], ["N", 0.1667, 0.3333, 0.5132], ["N", 0.3333, 0.6667, 0.5132], ["N", 0.3333, 0.1667, 0.5132], ["N", 0.5, 0.5, 0.5132], ["N", 0.6667, 0.8333, 0.5132], ["N", 0.5, 0.0, 0.5132], ["N", 0.6667, 0.3333, 0.5132], ["N", 0.8333, 0.6667, 0.5132], ["N", 0.8333, 0.1667, 0.5132], ["Ga", 0.0, 0.5, 0.4727], ["Ga", 0.1667, 0.8333, 0.4727], ["Ga", 0.0, 0.0, 0.4727], ["Ga", 0.1667, 0.3333, 0.4727], ["Ga", 0.3333, 0.6667, 0.4727], ["Ga", 0.3333, 0.1667, 0.4727], ["Ga", 0.5, 0.5, 0.4727], ["Ga", 0.6667, 0.8333, 0.4727], ["Ga", 0.5, 0.0, 0.4727], ["Ga", 0.6667, 0.3333, 0.4727], ["Ga", 0.8333, 0.6667, 0.4727], ["Ga", 0.8333, 0.1667, 0.4727], ["N", 0.1667, 0.6667, 0.4595], ["N", 0.3333, 1.0, 0.4595], ["N", 0.1667, 0.1667, 0.4595], ["N", 0.3333, 0.5, 0.4595], ["N", 0.5, 0.8333, 0.4595], ["N", 0.5, 0.3333, 0.4595], ["N", 0.6667, 0.6667, 0.4595], ["N", 0.8333, 1.0, 0.4595], ["N", 0.6667, 0.1667, 0.4595], ["N", 0.8333, 0.5, 0.4595], ["N", 0.0, 0.8333, 0.4595], ["N", 1.0, 0.3333, 0.4595], ["Ga", 0.1667, 0.6667, 0.419], ["Ga", 0.3333, 1.0, 0.419], ["Ga", 0.1667, 0.1667, 0.419], ["Ga", 0.3333, 0.5, 0.419], ["Ga", 0.5, 0.8333, 0.419], ["Ga", 0.5, 0.3333, 0.419], ["Ga", 0.6667, 0.6667, 0.419], ["Ga", 0.8333, 1.0, 0.419], ["Ga", 0.6667, 0.1667, 0.419], ["Ga", 0.8333, 0.5, 0.419], ["Ga", 0.0, 0.8333, 0.419], ["Ga", 1.0, 0.3333, 0.419], ["N", 0.0, 0.5, 0.4058], ["N", 0.1667, 0.8333, 0.4058], ["N", 0.0, 0.0, 0.4058], ["N", 0.1667, 0.3333, 0.4058], ["N", 0.3333, 0.6667, 0.4058], ["N", 0.3333, 0.1667, 0.4058], ["N", 0.5, 0.5, 0.4058], ["N", 0.6667, 0.8333, 0.4058], ["N", 0.5, 0.0, 0.4058], ["N", 0.6667, 0.3333, 0.4058], ["N", 0.8333, 0.6667, 0.4058], ["N", 0.8333, 0.1667, 0.4058], ["Ga", 0.0, 0.5, 0.3653], ["Ga", 0.1667, 0.8333, 0.3653], ["Ga", 0.0, 0.0, 0.3653], ["Ga", 0.1667, 0.3333, 0.3653], ["Ga", 0.3333, 0.6667, 0.3653], ["Ga", 0.3333, 0.1667, 0.3653], ["Ga", 0.5, 0.5, 0.3653], ["Ga", 0.6667, 0.8333, 0.3653], ["Ga", 0.5, 0.0, 0.3653], ["Ga", 0.6667, 0.3333, 0.3653], ["Ga", 0.8333, 0.6667, 0.3653], ["Ga", 0.8333, 0.1667, 0.3653], ["N", 0.1667, 0.6667, 0.3521], ["N", 0.3333, 1.0, 0.3521], ["N", 0.1667, 0.1667, 0.3521], ["N", 0.3333, 0.5, 0.3521], ["N", 0.5, 0.8333, 0.3521], ["N", 0.5, 0.3333, 0.3521], ["N", 0.6667, 0.6667, 0.3521], ["N", 0.8333, 1.0, 0.3521], ["N", 0.6667, 0.1667, 0.3521], ["N", 0.8333, 0.5, 0.3521], ["N", 0.0, 0.8333, 0.3521], ["N", 1.0, 0.3333, 0.3521], ["H", 0.3333, 1.0, 0.331], ["H", 0.1667, 0.1667, 0.331], ["H", 0.3333, 0.5, 0.331], ["H", 0.5, 0.8333, 0.331], ["H", 0.6667, 0.6667, 0.331], ["H", 0.6667, 0.1667, 0.331], ["H", 0.8333, 0.5, 0.331], ["H", 0.0, 0.8333, 0.331], ["H", 1.0, 0.3333, 0.331], ["Ga", 0.9995, 0.4969, 0.0011], ["Ga", 0.1617, 0.8281, 0.0006], ["Ga", 0.9965, 0.9937, 0.0001], ["Ga", 0.164, 0.3298, 0.9991], ["Ga", 0.3329, 0.6673, 0.9996], ["Ga", 0.3291, 0.1599, 0.9995], ["Ga", 0.4938, 0.4921, 0.0013], ["Ga", 0.6622, 0.8252, 0.9981], ["Ga", 0.5006, 0.9987, 0.007], ["Ga", 0.6655, 0.334, 0.9962], ["Ga", 0.8314, 0.6622, 0.0001], ["Ga", 0.8343, 0.1631, 0.0013], ["N", 0.1678, 0.6661, 0.0135], ["N", 0.3309, 0.9952, 0.0127], ["N", 0.1637, 0.1609, 0.0129], ["N", 0.3308, 0.5003, 0.013], ["N", 0.5009, 0.8311, 0.0131], ["N", 0.4969, 0.3257, 0.0125], ["N", 0.6631, 0.6613, 0.0124], ["N", 0.8274, 0.9916, 0.0129], ["N", 0.667, 0.1679, 0.0122], ["N", 0.8303, 0.4961, 0.0129], ["N", 0.9971, 0.8283, 0.0136], ["N", 0.9988, 0.3294, 0.0141], ["Ga", 0.1669, 0.6664, 0.0538], ["Ga", 0.3312, 0.9997, 0.0545], ["Ga", 0.166, 0.1663, 0.0534], ["Ga", 0.3325, 0.4997, 0.0536], ["Ga", 0.5004, 0.831, 0.0544], ["Ga", 0.5003, 0.3322, 0.0532], ["Ga", 0.6666, 0.6662, 0.0534], ["Ga", 0.8326, 0.9985, 0.0535], ["Ga", 0.669, 0.1697, 0.054], ["Ga", 0.8328, 0.4994, 0.0533], ["Ga", 0.9992, 0.8326, 0.0539], ["Ga", 0.0008, 0.3333, 0.054], ["N", 0.0, 0.5, 0.0669], ["N", 0.1667, 0.8333, 0.0669], ["N", 0.0, 0.0, 0.0669], ["N", 0.1667, 0.3333, 0.0669], ["N", 0.3333, 0.6667, 0.0669], ["N", 0.3333, 0.1667, 0.0669], ["N", 0.5, 0.5, 0.0669], ["N", 0.6667, 0.8333, 0.0669], ["N", 0.5, 0.0, 0.0669], ["N", 0.6667, 0.3333, 0.0669], ["N", 0.8333, 0.6667, 0.0669], ["N", 0.8333, 0.1667, 0.0669], ["Ga", 0.0, 0.5, 0.1074], ["Ga", 0.1667, 0.8333, 0.1074], ["Ga", 0.0, 0.0, 0.1074], ["Ga", 0.1667, 0.3333, 0.1074], ["Ga", 0.3333, 0.6667, 0.1074], ["Ga", 0.3333, 0.1667, 0.1074], ["Ga", 0.5, 0.5, 0.1074], ["Ga", 0.6667, 0.8333, 0.1074], ["Ga", 0.5, 0.0, 0.1074], ["Ga", 0.6667, 0.3333, 0.1074], ["Ga", 0.8333, 0.6667, 0.1074], ["Ga", 0.8333, 0.1667, 0.1074], ["N", 0.1667, 0.6667, 0.1206], ["N", 0.3333, 1.0, 0.1206], ["N", 0.1667, 0.1667, 0.1206], ["N", 0.3333, 0.5, 0.1206], ["N", 0.5, 0.8333, 0.1206], ["N", 0.5, 0.3333, 0.1206], ["N", 0.6667, 0.6667, 0.1206], ["N", 0.8333, 1.0, 0.1206], ["N", 0.6667, 0.1667, 0.1206], ["N", 0.8333, 0.5, 0.1206], ["N", 0.0, 0.8333, 0.1206], ["N", 1.0, 0.3333, 0.1206], ["Ga", 0.1667, 0.6667, 0.1611], ["Ga", 0.3333, 1.0, 0.1611], ["Ga", 0.1667, 0.1667, 0.1611], ["Ga", 0.3333, 0.5, 0.1611], ["Ga", 0.5, 0.8333, 0.1611], ["Ga", 0.5, 0.3333, 0.1611], ["Ga", 0.6667, 0.6667, 0.1611], ["Ga", 0.8333, 1.0, 0.1611], ["Ga", 0.6667, 0.1667, 0.1611], ["Ga", 0.8333, 0.5, 0.1611], ["Ga", 0.0, 0.8333, 0.1611], ["Ga", 1.0, 0.3333, 0.1611], ["N", 0.0, 0.5, 0.1743], ["N", 0.1667, 0.8333, 0.1743], ["N", 0.0, 0.0, 0.1743], ["N", 0.1667, 0.3333, 0.1743], ["N", 0.3333, 0.6667, 0.1743], ["N", 0.3333, 0.1667, 0.1743], ["N", 0.5, 0.5, 0.1743], ["N", 0.6667, 0.8333, 0.1743], ["N", 0.5, 0.0, 0.1743], ["N", 0.6667, 0.3333, 0.1743], ["N", 0.8333, 0.6667, 0.1743], ["N", 0.8333, 0.1667, 0.1743], ["Ga", 0.0, 0.5, 0.2148], ["Ga", 0.1667, 0.8333, 0.2148], ["Ga", 0.0, 0.0, 0.2148], ["Ga", 0.1667, 0.3333, 0.2148], ["Ga", 0.3333, 0.6667, 0.2148], ["Ga", 0.3333, 0.1667, 0.2148], ["Ga", 0.5, 0.5, 0.2148], ["Ga", 0.6667, 0.8333, 0.2148], ["Ga", 0.5, 0.0, 0.2148], ["Ga", 0.6667, 0.3333, 0.2148], ["Ga", 0.8333, 0.6667, 0.2148], ["Ga", 0.8333, 0.1667, 0.2148], ["N", 0.1667, 0.6667, 0.228], ["N", 0.3333, 1.0, 0.228], ["N", 0.1667, 0.1667, 0.228], ["N", 0.3333, 0.5, 0.228], ["N", 0.5, 0.8333, 0.228], ["N", 0.5, 0.3333, 0.228], ["N", 0.6667, 0.6667, 0.228], ["N", 0.8333, 1.0, 0.228], ["N", 0.6667, 0.1667, 0.228], ["N", 0.8333, 0.5, 0.228], ["N", 0.0, 0.8333, 0.228], ["N", 1.0, 0.3333, 0.228], ["H", 0.3333, 1.0, 0.2491], ["H", 0.1667, 0.1667, 0.2491], ["H", 0.3333, 0.5, 0.2491], ["H", 0.5, 0.8333, 0.2491], ["H", 0.6667, 0.6667, 0.2491], ["H", 0.6667, 0.1667, 0.2491], ["H", 0.8333, 0.5, 0.2491], ["H", 0.0, 0.8333, 0.2491], ["H", 1.0, 0.3333, 0.2491], ["O", 0.3324, 0.2606, 0.9125], ["N", 0.6489, 0.5818, 0.7046], ["O", 0.934, 0.5227, 0.7237], ["O", 0.8292, 0.6606, 0.9602], ["In", 0.6163, 0.1822, 0.7642], ["In", 0.6432, 0.63, 0.9406], ["N", 0.1811, 0.3422, 0.624], ["O", 0.6664, 0.3405, 0.9584], ["O", 0.1384, 0.0564, 0.8596], ["O", 0.0983, 0.0722, 0.7086], ["N", 0.6707, 0.3462, 0.6223], ["Ga", 0.4972, 0.3244, 0.6352], ["Ga", 0.6757, 0.917, 0.7497], ["O", 0.8561, 0.1587, 0.9632], ["O", 0.4119, 0.1629, 0.768], ["Ga", 0.4716, 0.4943, 0.6884], ["O", 0.242, 0.9304, 0.8116], ["Ga", 0.8564, 0.1793, 0.8961], ["In", 0.2305, 0.3696, 0.7902], ["In", 0.2216, 0.7382, 0.7932], ["N", 0.1656, 0.3255, 0.9601], ["N", 0.5958, 0.5626, 0.8999], ["O", 0.0651, 0.9035, 0.7623], ["N", 0.8331, 0.0068, 0.772], ["In", 0.4984, 0.651, 0.8768], ["Ga", 0.3197, 0.3246, 0.9482], ["In", 0.8442, 0.4702, 0.9378], ["Ga", 0.9857, 0.7023, 0.7476], ["N", 0.759, 0.9071, 0.7124], ["O", 0.8751, 0.0353, 0.9122], ["O", 0.543, 0.9796, 0.7459], ["O", 0.9499, 0.641, 0.6617], ["Ga", 0.0942, 0.9094, 0.8341], ["Ga", 0.9966, 0.8177, 0.9426], ["O", 0.1465, 0.8201, 0.9616], ["O", 0.4973, 0.9932, 0.6154], ["O", 0.9778, 0.4722, 0.6187], ["In", 0.5834, 0.5814, 0.7452], ["O", 0.3289, 0.2373, 0.8171], ["In", 0.1789, 0.1643, 0.6464], ["In", 0.6713, 0.1668, 0.6424], ["Ga", 0.5107, 0.8393, 0.6308], ["N", 0.1396, 0.2573, 0.7553], ["O", 0.4447, 0.504, 0.7911], ["O", 0.167, 0.9708, 0.6608], ["O", 0.6576, 0.9666, 0.659], ["O", 0.4272, 0.7995, 0.8086], ["O", 0.0945, 0.9638, 0.9148], ["O", 0.0966, 0.7782, 0.8573], ["Ga", 0.8332, 0.3316, 0.7102], ["O", 0.6756, 0.8505, 0.6164], ["Ga", 0.8229, 0.9892, 0.9485], ["Ga", 0.5466, 0.0483, 0.8932], ["In", 0.0147, 0.3484, 0.6486], ["N", 0.9726, 0.6649, 0.9132], ["O", 0.5566, 0.1151, 0.8106], ["Ga", 0.9226, 0.6888, 0.8765], ["N", 0.107, 0.6673, 0.9107], ["O", 0.3752, 0.464, 0.7221], ["Ga", 0.3835, 0.1123, 0.8049], ["O", 0.9755, 0.1345, 0.6636], ["In", 0.1614, 0.3911, 0.7181], ["Ga", 0.9332, 0.0777, 0.7011], ["Ga", 0.209, 0.2345, 0.8466], ["O", 0.6079, 0.998, 0.9231], ["O", 0.1642, 0.8491, 0.6178], ["In", 0.2639, 0.8086, 0.8849], ["Ga", 0.7765, 0.8371, 0.8401], ["Ga", 0.325, 0.961, 0.6407], ["O", 0.8264, 0.3258, 0.6703], ["O", 0.3858, 0.6667, 0.613], ["O", 0.9946, 0.9883, 0.6188], ["O", 0.4231, 0.602, 0.6651], ["O", 0.0857, 0.234, 0.8199], ["Ga", 0.0121, 0.3319, 0.9488], ["Ga", 0.2796, 0.0778, 0.9254], ["In", 0.2086, 0.1066, 0.7485], ["Ga", 0.6083, 0.8883, 0.6926], ["O", 0.4789, 0.0973, 0.6629], ["O", 0.9599, 0.9499, 0.9623], ["Ga", 0.1654, 0.6649, 0.9473], ["O", 0.9738, 0.1649, 0.8693], ["O", 0.8848, 0.3232, 0.8269], ["Ga", 0.9944, 0.8169, 0.6392], ["Ga", 0.9384, 0.1839, 0.7569], ["O", 0.9663, 0.7769, 0.7123], ["Ga", 0.9038, 0.8868, 0.7774], ["O", 0.9871, 0.6075, 0.7867], ["O", 0.4899, 0.4731, 0.6169], ["O", 0.1985, 0.7841, 0.6969], ["N", 0.5927, 0.6779, 0.8355], ["N", 0.0176, 0.4985, 0.9624], ["In", 0.4745, 0.2083, 0.6968], ["Ga", 0.9642, 0.4278, 0.7941], ["In", 0.8274, 0.6194, 0.8081], ["O", 0.4606, 0.927, 0.8624], ["Ga", 0.5504, 0.9624, 0.829], ["O", 0.3447, 0.7221, 0.9609], ["In", 0.7187, 0.3327, 0.846], ["O", 0.3186, 0.1565, 0.9606], ["O", 0.8627, 0.8456, 0.6621], ["Ga", 0.0341, 0.6106, 0.6919], ["O", 0.6661, 0.4108, 0.807], ["N", 0.4065, 0.3175, 0.6697], ["N", 0.9162, 0.8426, 0.8158], ["O", 0.8231, 0.5544, 0.8508], ["O", 0.8049, 0.6844, 0.7649], ["O", 0.7389, 0.991, 0.8335], ["Ga", 0.4737, 0.3787, 0.8893], ["Ga", 0.3539, 0.5075, 0.6317], ["Ga", 0.8347, 0.9803, 0.6391], ["O", 0.4778, 0.4767, 0.9627], ["O", 0.8342, 0.1514, 0.6202], ["O", 0.859, 0.6683, 0.6161], ["O", 0.7106, 0.18, 0.8757], ["N", 0.9329, 0.2342, 0.7186], ["O", 0.1595, 0.5153, 0.7946], ["O", 0.8671, 0.8316, 0.8733], ["Ga", 0.8446, 0.5092, 0.6347], ["O", 0.2034, 0.7593, 0.7515], ["Ga", 0.3472, 0.8727, 0.7276], ["O", 0.3591, 0.8139, 0.6523], ["Ga", 0.5088, 0.6913, 0.8015], ["O", 0.3151, 0.0295, 0.7186], ["In", 0.5126, 0.4373, 0.8283], ["Ga", 0.9961, 0.0091, 0.8883], ["Ga", 0.5009, 0.8189, 0.9366], ["Ga", 0.303, 0.6768, 0.6782], ["O", 0.5315, 0.307, 0.8612], ["O", 0.3717, 0.0151, 0.9041], ["Ga", 0.7993, 0.7566, 0.6964], ["O", 0.4049, 0.7266, 0.9032], ["O", 0.9231, 0.3353, 0.9163], ["O", 0.5693, 0.7406, 0.7652], ["O", 0.8464, 0.2864, 0.7702], ["Ga", 0.1366, 0.9246, 0.6983], ["O", 0.3518, 0.4062, 0.8609], ["N", 0.6521, 0.8178, 0.9569], ["O", 0.3433, 0.1585, 0.6189], ["N", 0.1332, 0.5056, 0.6831], ["O", 0.4335, 0.7877, 0.7065], ["Ga", 0.9069, 0.1699, 0.8341], ["O", 0.6479, 0.2604, 0.7224]]}, "structure_after_r2scan": {"lattice_angstrom": [[9.567, 5.524, 0.0], [-9.567, 5.524, 0.0], [0.0, 0.0, 48.367]], "sites_fractional": [["Ga", 0.002, 0.4986, 0.581], ["Ga", 0.1684, 0.835, 0.5805], ["Ga", 0.003, 0.0005, 0.5803], ["Ga", 0.1698, 0.335, 0.5836], ["Ga", 0.3391, 0.6685, 0.5771], ["Ga", 0.336, 0.166, 0.5802], ["Ga", 0.503, 0.4997, 0.5789], ["Ga", 0.6713, 0.8356, 0.579], ["Ga", 0.5034, 0.0037, 0.5774], ["Ga", 0.6716, 0.3386, 0.5821], ["Ga", 0.8384, 0.6697, 0.579], ["Ga", 0.8369, 0.1668, 0.5815], ["N", 0.1685, 0.6671, 0.5676], ["N", 0.3344, 0.0006, 0.5662], ["N", 0.1698, 0.1694, 0.5682], ["N", 0.3339, 0.4968, 0.5664], ["N", 0.5057, 0.8375, 0.5653], ["N", 0.5035, 0.3323, 0.5669], ["N", 0.6694, 0.6674, 0.5668], ["N", 0.8384, 0.0029, 0.5667], ["N", 0.6732, 0.1727, 0.5675], ["N", 0.8369, 0.5011, 0.5669], ["N", 0.0039, 0.8366, 0.5662], ["N", 0.0042, 0.3329, 0.568], ["Ga", 0.166, 0.6666, 0.5268], ["Ga", 0.3328, 0.0, 0.5262], ["Ga", 0.1671, 0.1677, 0.5273], ["Ga", 0.3325, 0.4981, 0.5264], ["Ga", 0.5011, 0.8341, 0.5256], ["Ga", 0.5008, 0.3328, 0.5267], ["Ga", 0.6671, 0.6668, 0.5263], ["Ga", 0.8344, 0.001, 0.5266], ["Ga", 0.6686, 0.1687, 0.5269], ["Ga", 0.8335, 0.4995, 0.5267], ["Ga", 0.0006, 0.8341, 0.5263], ["Ga", 0.0011, 0.3332, 0.5274], ["N", 0.0, 0.5, 0.5132], ["N", 0.1667, 0.8333, 0.5132], ["N", 0.0, 0.0, 0.5132], ["N", 0.1667, 0.3333, 0.5132], ["N", 0.3333, 0.6667, 0.5132], ["N", 0.3333, 0.1667, 0.5132], ["N", 0.5, 0.5, 0.5132], ["N", 0.6667, 0.8333, 0.5132], ["N", 0.5, 0.0, 0.5132], ["N", 0.6667, 0.3333, 0.5132], ["N", 0.8333, 0.6667, 0.5132], ["N", 0.8333, 0.1667, 0.5132], ["Ga", 0.0, 0.5, 0.4727], ["Ga", 0.1667, 0.8333, 0.4727], ["Ga", 0.0, 0.0, 0.4727], ["Ga", 0.1667, 0.3333, 0.4727], ["Ga", 0.3333, 0.6667, 0.4727], ["Ga", 0.3333, 0.1667, 0.4727], ["Ga", 0.5, 0.5, 0.4727], ["Ga", 0.6667, 0.8333, 0.4727], ["Ga", 0.5, 0.0, 0.4727], ["Ga", 0.6667, 0.3333, 0.4727], ["Ga", 0.8333, 0.6667, 0.4727], ["Ga", 0.8333, 0.1667, 0.4727], ["N", 0.1667, 0.6667, 0.4595], ["N", 0.3333, 1.0, 0.4595], ["N", 0.1667, 0.1667, 0.4595], ["N", 0.3333, 0.5, 0.4595], ["N", 0.5, 0.8333, 0.4595], ["N", 0.5, 0.3333, 0.4595], ["N", 0.6667, 0.6667, 0.4595], ["N", 0.8333, 1.0, 0.4595], ["N", 0.6667, 0.1667, 0.4595], ["N", 0.8333, 0.5, 0.4595], ["N", 0.0, 0.8333, 0.4595], ["N", 1.0, 0.3333, 0.4595], ["Ga", 0.1667, 0.6667, 0.419], ["Ga", 0.3333, 1.0, 0.419], ["Ga", 0.1667, 0.1667, 0.419], ["Ga", 0.3333, 0.5, 0.419], ["Ga", 0.5, 0.8333, 0.419], ["Ga", 0.5, 0.3333, 0.419], ["Ga", 0.6667, 0.6667, 0.419], ["Ga", 0.8333, 1.0, 0.419], ["Ga", 0.6667, 0.1667, 0.419], ["Ga", 0.8333, 0.5, 0.419], ["Ga", 0.0, 0.8333, 0.419], ["Ga", 1.0, 0.3333, 0.419], ["N", 0.0, 0.5, 0.4058], ["N", 0.1667, 0.8333, 0.4058], ["N", 0.0, 0.0, 0.4058], ["N", 0.1667, 0.3333, 0.4058], ["N", 0.3333, 0.6667, 0.4058], ["N", 0.3333, 0.1667, 0.4058], ["N", 0.5, 0.5, 0.4058], ["N", 0.6667, 0.8333, 0.4058], ["N", 0.5, 0.0, 0.4058], ["N", 0.6667, 0.3333, 0.4058], ["N", 0.8333, 0.6667, 0.4058], ["N", 0.8333, 0.1667, 0.4058], ["Ga", 0.0, 0.5, 0.3653], ["Ga", 0.1667, 0.8333, 0.3653], ["Ga", 0.0, 0.0, 0.3653], ["Ga", 0.1667, 0.3333, 0.3653], ["Ga", 0.3333, 0.6667, 0.3653], ["Ga", 0.3333, 0.1667, 0.3653], ["Ga", 0.5, 0.5, 0.3653], ["Ga", 0.6667, 0.8333, 0.3653], ["Ga", 0.5, 0.0, 0.3653], ["Ga", 0.6667, 0.3333, 0.3653], ["Ga", 0.8333, 0.6667, 0.3653], ["Ga", 0.8333, 0.1667, 0.3653], ["N", 0.1667, 0.6667, 0.3521], ["N", 0.3333, 1.0, 0.3521], ["N", 0.1667, 0.1667, 0.3521], ["N", 0.3333, 0.5, 0.3521], ["N", 0.5, 0.8333, 0.3521], ["N", 0.5, 0.3333, 0.3521], ["N", 0.6667, 0.6667, 0.3521], ["N", 0.8333, 1.0, 0.3521], ["N", 0.6667, 0.1667, 0.3521], ["N", 0.8333, 0.5, 0.3521], ["N", 0.0, 0.8333, 0.3521], ["N", 1.0, 0.3333, 0.3521], ["H", 0.3333, 1.0, 0.331], ["H", 0.1667, 0.1667, 0.331], ["H", 0.3333, 0.5, 0.331], ["H", 0.5, 0.8333, 0.331], ["H", 0.6667, 0.6667, 0.331], ["H", 0.6667, 0.1667, 0.331], ["H", 0.8333, 0.5, 0.331], ["H", 0.0, 0.8333, 0.331], ["H", 1.0, 0.3333, 0.331], ["Ga", 0.9977, 0.4997, 0.0009], ["Ga", 0.1593, 0.8303, 0.0005], ["Ga", 0.9936, 0.9958, 0.9997], ["Ga", 0.1626, 0.3325, 0.999], ["Ga", 0.33, 0.6689, 0.9997], ["Ga", 0.3281, 0.1628, 0.9988], ["Ga", 0.4934, 0.495, 0.001], ["Ga", 0.661, 0.8278, 0.9981], ["Ga", 0.499, 0.9999, 0.0059], ["Ga", 0.6653, 0.3368, 0.9964], ["Ga", 0.8297, 0.6647, 0.9997], ["Ga", 0.8333, 0.1657, 0.0014], ["N", 0.1658, 0.6685, 0.0139], ["N", 0.3297, 0.9977, 0.0125], ["N", 0.1623, 0.1627, 0.0128], ["N", 0.33, 0.5025, 0.0132], ["N", 0.4991, 0.8326, 0.0134], ["N", 0.4957, 0.3279, 0.0126], ["N", 0.662, 0.6636, 0.0127], ["N", 0.8261, 0.9942, 0.0133], ["N", 0.6653, 0.169, 0.0124], ["N", 0.8294, 0.4993, 0.0132], ["N", 0.9951, 0.8311, 0.0137], ["N", 0.9979, 0.3323, 0.0143], ["Ga", 0.1666, 0.6666, 0.0538], ["Ga", 0.3313, 0.0001, 0.054], ["Ga", 0.1658, 0.1663, 0.0531], ["Ga", 0.3324, 0.5001, 0.0534], ["Ga", 0.5003, 0.8316, 0.0542], ["Ga", 0.5, 0.3324, 0.053], ["Ga", 0.6665, 0.6665, 0.0533], ["Ga", 0.8325, 0.9987, 0.0534], ["Ga", 0.6684, 0.1695, 0.0538], ["Ga", 0.8326, 0.5, 0.0532], ["Ga", 0.9987, 0.8329, 0.0537], ["Ga", 0.0008, 0.3338, 0.0539], ["N", 0.0, 0.5, 0.0669], ["N", 0.1667, 0.8333, 0.0669], ["N", 0.0, 0.0, 0.0669], ["N", 0.1667, 0.3333, 0.0669], ["N", 0.3333, 0.6667, 0.0669], ["N", 0.3333, 0.1667, 0.0669], ["N", 0.5, 0.5, 0.0669], ["N", 0.6667, 0.8333, 0.0669], ["N", 0.5, 0.0, 0.0669], ["N", 0.6667, 0.3333, 0.0669], ["N", 0.8333, 0.6667, 0.0669], ["N", 0.8333, 0.1667, 0.0669], ["Ga", 0.0, 0.5, 0.1074], ["Ga", 0.1667, 0.8333, 0.1074], ["Ga", 0.0, 0.0, 0.1074], ["Ga", 0.1667, 0.3333, 0.1074], ["Ga", 0.3333, 0.6667, 0.1074], ["Ga", 0.3333, 0.1667, 0.1074], ["Ga", 0.5, 0.5, 0.1074], ["Ga", 0.6667, 0.8333, 0.1074], ["Ga", 0.5, 0.0, 0.1074], ["Ga", 0.6667, 0.3333, 0.1074], ["Ga", 0.8333, 0.6667, 0.1074], ["Ga", 0.8333, 0.1667, 0.1074], ["N", 0.1667, 0.6667, 0.1206], ["N", 0.3333, 1.0, 0.1206], ["N", 0.1667, 0.1667, 0.1206], ["N", 0.3333, 0.5, 0.1206], ["N", 0.5, 0.8333, 0.1206], ["N", 0.5, 0.3333, 0.1206], ["N", 0.6667, 0.6667, 0.1206], ["N", 0.8333, 1.0, 0.1206], ["N", 0.6667, 0.1667, 0.1206], ["N", 0.8333, 0.5, 0.1206], ["N", 0.0, 0.8333, 0.1206], ["N", 1.0, 0.3333, 0.1206], ["Ga", 0.1667, 0.6667, 0.1611], ["Ga", 0.3333, 1.0, 0.1611], ["Ga", 0.1667, 0.1667, 0.1611], ["Ga", 0.3333, 0.5, 0.1611], ["Ga", 0.5, 0.8333, 0.1611], ["Ga", 0.5, 0.3333, 0.1611], ["Ga", 0.6667, 0.6667, 0.1611], ["Ga", 0.8333, 1.0, 0.1611], ["Ga", 0.6667, 0.1667, 0.1611], ["Ga", 0.8333, 0.5, 0.1611], ["Ga", 0.0, 0.8333, 0.1611], ["Ga", 1.0, 0.3333, 0.1611], ["N", 0.0, 0.5, 0.1743], ["N", 0.1667, 0.8333, 0.1743], ["N", 0.0, 0.0, 0.1743], ["N", 0.1667, 0.3333, 0.1743], ["N", 0.3333, 0.6667, 0.1743], ["N", 0.3333, 0.1667, 0.1743], ["N", 0.5, 0.5, 0.1743], ["N", 0.6667, 0.8333, 0.1743], ["N", 0.5, 0.0, 0.1743], ["N", 0.6667, 0.3333, 0.1743], ["N", 0.8333, 0.6667, 0.1743], ["N", 0.8333, 0.1667, 0.1743], ["Ga", 0.0, 0.5, 0.2148], ["Ga", 0.1667, 0.8333, 0.2148], ["Ga", 0.0, 0.0, 0.2148], ["Ga", 0.1667, 0.3333, 0.2148], ["Ga", 0.3333, 0.6667, 0.2148], ["Ga", 0.3333, 0.1667, 0.2148], ["Ga", 0.5, 0.5, 0.2148], ["Ga", 0.6667, 0.8333, 0.2148], ["Ga", 0.5, 0.0, 0.2148], ["Ga", 0.6667, 0.3333, 0.2148], ["Ga", 0.8333, 0.6667, 0.2148], ["Ga", 0.8333, 0.1667, 0.2148], ["N", 0.1667, 0.6667, 0.228], ["N", 0.3333, 1.0, 0.228], ["N", 0.1667, 0.1667, 0.228], ["N", 0.3333, 0.5, 0.228], ["N", 0.5, 0.8333, 0.228], ["N", 0.5, 0.3333, 0.228], ["N", 0.6667, 0.6667, 0.228], ["N", 0.8333, 1.0, 0.228], ["N", 0.6667, 0.1667, 0.228], ["N", 0.8333, 0.5, 0.228], ["N", 0.0, 0.8333, 0.228], ["N", 1.0, 0.3333, 0.228], ["H", 0.3333, 1.0, 0.2491], ["H", 0.1667, 0.1667, 0.2491], ["H", 0.3333, 0.5, 0.2491], ["H", 0.5, 0.8333, 0.2491], ["H", 0.6667, 0.6667, 0.2491], ["H", 0.6667, 0.1667, 0.2491], ["H", 0.8333, 0.5, 0.2491], ["H", 0.0, 0.8333, 0.2491], ["H", 1.0, 0.3333, 0.2491], ["O", 0.3324, 0.271, 0.9125], ["N", 0.6526, 0.5948, 0.7054], ["O", 0.9387, 0.5313, 0.724], ["O", 0.825, 0.6647, 0.9606], ["In", 0.6211, 0.2011, 0.7642], ["In", 0.6414, 0.6377, 0.9398], ["N", 0.1853, 0.3508, 0.6245], ["O", 0.6697, 0.3445, 0.9591], ["O", 0.1383, 0.0681, 0.8604], ["O", 0.1029, 0.084, 0.7089], ["N", 0.6737, 0.3531, 0.6227], ["Ga", 0.4998, 0.331, 0.6354], ["Ga", 0.679, 0.9312, 0.75], ["O", 0.8568, 0.1639, 0.9638], ["O", 0.4145, 0.1737, 0.7691], ["Ga", 0.4766, 0.5053, 0.6887], ["O", 0.2453, 0.9431, 0.8135], ["Ga", 0.8556, 0.1912, 0.8947], ["In", 0.2336, 0.3833, 0.7906], ["In", 0.2246, 0.7508, 0.7944], ["N", 0.166, 0.3342, 0.9604], ["N", 0.5886, 0.5747, 0.8996], ["O", 0.0701, 0.9226, 0.7636], ["N", 0.8345, 0.0214, 0.7731], ["In", 0.485, 0.6587, 0.8757], ["Ga", 0.3192, 0.3323, 0.9477], ["In", 0.8419, 0.4752, 0.9366], ["Ga", 0.9955, 0.7241, 0.749], ["N", 0.7645, 0.9185, 0.7132], ["O", 0.8696, 0.0453, 0.9119], ["O", 0.5455, 0.9935, 0.7469], ["O", 0.9532, 0.6491, 0.6622], ["Ga", 0.094, 0.921, 0.8346], ["Ga", 0.9924, 0.8241, 0.942], ["O", 0.1382, 0.8225, 0.9623], ["O", 0.5012, 0.9993, 0.6156], ["O", 0.9813, 0.4791, 0.619], ["In", 0.584, 0.5879, 0.7462], ["O", 0.3302, 0.2514, 0.8175], ["In", 0.1815, 0.1714, 0.6464], ["In", 0.6753, 0.174, 0.6427], ["Ga", 0.514, 0.8459, 0.6313], ["N", 0.1409, 0.2712, 0.7557], ["O", 0.4489, 0.5176, 0.79], ["O", 0.1713, 0.9791, 0.6612], ["O", 0.6613, 0.9729, 0.6594], ["O", 0.432, 0.8144, 0.8087], ["O", 0.09, 0.9757, 0.9157], ["O", 0.0913, 0.7879, 0.8581], ["Ga", 0.8375, 0.3429, 0.7102], ["O", 0.6783, 0.8556, 0.6169], ["Ga", 0.8139, 0.9938, 0.9475], ["Ga", 0.5429, 0.0509, 0.8943], ["In", 0.021, 0.3586, 0.6493], ["N", 0.9677, 0.673, 0.9135], ["O", 0.5584, 0.1315, 0.8147], ["Ga", 0.9159, 0.6949, 0.8764], ["N", 0.1034, 0.6767, 0.911], ["O", 0.3773, 0.4704, 0.722], ["Ga", 0.3855, 0.1247, 0.8059], ["O", 0.9793, 0.1432, 0.6638], ["In", 0.1637, 0.4003, 0.7184], ["Ga", 0.937, 0.0888, 0.7015], ["Ga", 0.2084, 0.2456, 0.8465], ["O", 0.5956, 0.0018, 0.926], ["O", 0.1679, 0.856, 0.6182], ["In", 0.259, 0.8124, 0.884], ["Ga", 0.7736, 0.8456, 0.8407], ["Ga", 0.3296, 0.9703, 0.6409], ["O", 0.831, 0.334, 0.67], ["O", 0.3873, 0.6742, 0.6135], ["O", 0.998, 0.9949, 0.6192], ["O", 0.429, 0.6149, 0.6654], ["O", 0.0848, 0.2402, 0.8195], ["Ga", 0.0108, 0.3375, 0.9485], ["Ga", 0.2773, 0.0872, 0.9241], ["In", 0.2145, 0.1234, 0.7487], ["Ga", 0.612, 0.891, 0.6929], ["O", 0.4831, 0.1086, 0.6629], ["O", 0.9504, 0.9521, 0.9625], ["Ga", 0.161, 0.6711, 0.9469], ["O", 0.9743, 0.177, 0.8691], ["O", 0.8867, 0.3345, 0.8277], ["Ga", 0.9977, 0.8234, 0.6397], ["Ga", 0.9404, 0.1979, 0.7574], ["O", 0.9735, 0.7901, 0.7131], ["Ga", 0.9058, 0.9009, 0.7783], ["O", 0.9925, 0.6223, 0.7882], ["O", 0.4928, 0.4802, 0.6172], ["O", 0.2031, 0.7934, 0.6977], ["N", 0.5903, 0.6862, 0.8355], ["N", 0.0148, 0.5031, 0.9626], ["In", 0.4784, 0.2197, 0.6969], ["Ga", 0.9688, 0.4418, 0.795], ["In", 0.8288, 0.6309, 0.8083], ["O", 0.4639, 0.9231, 0.8642], ["Ga", 0.5516, 0.9725, 0.8301], ["O", 0.3379, 0.7276, 0.9623], ["In", 0.7092, 0.3331, 0.8441], ["O", 0.3156, 0.1623, 0.9604], ["O", 0.8664, 0.8534, 0.6626], ["Ga", 0.038, 0.621, 0.6927], ["O", 0.6667, 0.4219, 0.8059], ["N", 0.4097, 0.3279, 0.6698], ["N", 0.9156, 0.8544, 0.8168], ["O", 0.8183, 0.5587, 0.851], ["O", 0.8129, 0.7007, 0.7653], ["O", 0.7394, 0.0017, 0.8349], ["Ga", 0.4699, 0.391, 0.8882], ["Ga", 0.3585, 0.5164, 0.6323], ["Ga", 0.838, 0.9872, 0.6394], ["O", 0.4781, 0.4823, 0.9629], ["O", 0.8365, 0.156, 0.6203], ["O", 0.863, 0.6747, 0.6165], ["O", 0.7036, 0.1902, 0.8777], ["N", 0.9351, 0.244, 0.7188], ["O", 0.1637, 0.5283, 0.7968], ["O", 0.8624, 0.8393, 0.8744], ["Ga", 0.8483, 0.5154, 0.6352], ["O", 0.207, 0.7768, 0.7527], ["Ga", 0.3537, 0.8863, 0.7286], ["O", 0.3637, 0.8246, 0.653], ["Ga", 0.5126, 0.7054, 0.8009], ["O", 0.32, 0.0412, 0.719], ["In", 0.5154, 0.452, 0.8276], ["Ga", 0.9927, 0.0187, 0.8879], ["Ga", 0.4929, 0.8198, 0.9371], ["Ga", 0.3065, 0.6886, 0.6791], ["O", 0.5295, 0.3197, 0.8608], ["O", 0.3664, 0.0191, 0.9037], ["Ga", 0.8055, 0.7675, 0.6975], ["O", 0.3923, 0.7252, 0.9052], ["O", 0.923, 0.3428, 0.9165], ["O", 0.5754, 0.7545, 0.7649], ["O", 0.8515, 0.301, 0.7709], ["Ga", 0.1436, 0.937, 0.6988], ["O", 0.3471, 0.4183, 0.8613], ["N", 0.6468, 0.8221, 0.9577], ["O", 0.3459, 0.1645, 0.6191], ["N", 0.1383, 0.5161, 0.6837], ["O", 0.4378, 0.7977, 0.7074], ["Ga", 0.9076, 0.1795, 0.8332], ["O", 0.6523, 0.2733, 0.7221]]}, "definitions": "The barrier for holes is the channel's valence edge less the insulator's, and that for electrons is the insulator's conduction edge less the channel's. By our own rule, the glass's valence edge passes over one filled level for every 20 anions, which in oxides usually puts it 0.2 to 0.7 eV under the highest, and with nitrogen can put it further. Its conduction edge passes over up to as many empty levels that are spread over fewer than ten atoms.", "run_times": ["r²SCAN and HSE06 on the channel's crystal (4 atoms): 11 s on 16 vCPUs (Intel Xeon).", "melt, quench and vibrations of the glass with PET-MAD, 6 runs (125 atoms): 2,183 to 3,270 s each on 4 vCPUs (AMD EPYC).", "r²SCAN relaxation of the glass in the DFT code, 5 runs (125 atoms): 107 to 531 s each on 16 vCPUs (AMD EPYC, Intel Xeon).", "levels of the glass in the DFT code, once with HSE06 and twice with dielectric-dependent PBE0, 5 runs (125 atoms): 410 to 652 s each on 16 vCPUs (AMD EPYC).", "r²SCAN relaxation of the glass in the DFT code, with no result: 263 s on 16 vCPUs (AMD EPYC).", "melt and quench of the insulator on the channel with PET-MAD, 10 runs (311 atoms): 1,279 to 1,990 s each on 16 vCPUs (AMD EPYC).", "r²SCAN relaxation of the stack in the DFT code, 10 runs (401 atoms): 484 to 831 s each on 16 vCPUs (AMD EPYC, Intel Xeon)."]}